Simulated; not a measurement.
{"title": "Diffusion of Cu through Nb₂N, by Nb vacancies", "series": ["Cu in conducting nitrides, on a metal's site", "Guests in Nb₂N, on the Nb site"], "method": "Plane-wave PAW DFT in our DFT code, in a neutral periodic cell of the ideal crystal, of fixed size, at 0 K, with no zero-point energy or spin–orbit coupling. The learned potential PET-OMat-S 1.0 proposed starting structures, and gives none of the values. r²SCAN relaxed them with quicker settings: a 2×2×2 k-mesh, a smearing of 0.2 eV, coarser grids, larger cores for a host's late metals, and plane waves that fade out around 390 eV. r²SCAN's energies are single points at those structures, on a 6×6×6 mesh (interpolated from a coarser one) with that cutoff at 510 eV and a search for lower electronic and magnetic states, and are extrapolated from a smearing of 0.1 eV to none. PBEsol, RPBE and optB86b-vdW gave single points on the coarse mesh, with spin only where r²SCAN has moments and with those structures stretched to each one's own lattice, and take r²SCAN's correction for the mesh. HSE06 did likewise at r²SCAN's lattice, for r²SCAN's lowest form and highest saddle alone, though a hybrid on so coarse a mesh is unreliable in a conductor.", "search": "The potential found 24 forms and tried 97 paths between them. r²SCAN then made 19 relaxations, screened the saddles that could matter by single points, and made 9 climbing-image elastic bands, from bent starts. No saddle's vibrations were calculated. The search allows one vacancy, within 5.5 Å of the guest, and at most one host atom on a wrong site, so it leaves out clusters of vacancies. This is diffusion through the perfect lattice, while in a real film grain boundaries are often much faster.", "definitions": "The migration barrier is the highest saddle of the lowest path found on which the guest can travel without end, over the defect's lowest form. The pair has to travel as a whole, so the vacancy must also get round the guest, or leave it and come back. A binding energy is positive where the two attract. The activation energies are the highest saddle over the lone guest on its site, with and without the cost of making the vacancy, and hold at low temperature while few guests are paired. But where a vacancy costs less than the binding energy, most guests on these sites are paired in equilibrium, so the one with equilibrium vacancies counts from the pair, and equals the migration barrier. Clusters aren't allowed for. A guest that prefers another sort of site has to pay that difference too. A removed host atom goes to a reservoir at either of two limits. Each is where the host meets that pure element (body-centred cubic Nb; N₂ gas) or, if that comes first, where the other element's vacancies cost nothing. Each method has its own limits, which are named as in r²SCAN. These are outer bounds, which ignore antisites, the host's other compounds and any that the guest would form. A relaxation volume is by how much the defect would swell the crystal at a fixed shape (which the bulk modulus also assumes), and directions are on the conventional cell's three axes.", "known_errors": "Against measurements, the main method's activation energies with equilibrium vacancies, taken at a pure element's chemical potential or midway between the two and not at these records' narrower limits, were 51% off on average (2.25 eV, and at worst 101% too high, for Mo in MoSi₂) for 10 cases in TiC, ZrC, NbC, NiAl, MoSi₂, TiSi₂, CoSi₂ and TiN, and 9 were too high. That misses our mark for the values. The other functionals erred alike. The cell's size and the search's limits explain a part. The rest, which wasn't tested, is probably that real samples are off stoichiometry, and diffuse by clusters of defects or along boundaries. So diffusion in a real film may be many decades faster. The barrier wasn't checked apart from the other terms. In tests, a final mesh 1.6 times as dense moved 9 barriers by 0.01 eV on average (0.4% of their size, and 0.03 eV at most), and 21 vacancies' formation energies by 0.03 eV on average (1.4% of their size, and 0.13 eV at most). Cells of twice the size moved 14 barriers by 0.09 eV on average (3.0% of their size, and 0.39 eV at most), and 12 vacancies' formation energies by 0.07 eV on average (2.3% of their size, and 0.29 eV at most). VASP in our DFT code's place moved 7 barriers by 0.01 eV on average (0.3% of their size, and 0.02 eV at most), and 4 vacancies' formation energies by 0.01 eV on average (0.3% of their size, and 0.02 eV at most). The search can miss a lower path or form. Of 53 routes that a test searched again, twice as hard and with other potentials, 4 ended with a saddle or a resting form over 0.1 eV lower, and 2 with one that much higher, by up to 23% of the barrier. Binding energies are less sure in proportion. The denser mesh moved 7 of them by 0.03 eV on average (9% of their size, and 0.06 eV at most), and the larger cells moved 10 by 0.04 eV (10%, and 0.14 eV at most).", "host": {"name": "Nb₂N", "structure": "ε-Fe₂N type, a hexagonal metal with half its octahedral holes filled", "space_group": "P-31m (162)", "r²SCAN lattice constants, Å": [5.304, 5.304, 4.977], "r²SCAN bulk modulus, GPa": 270, "supercell": "108 sites, at least 11.72 Å from their images", "formation energy, eV per atom": {"r²SCAN": -1.05, "PBEsol": -1.07, "RPBE": -0.81, "optB86b-vdW": -1.05}, "r²SCAN mean Bader charges, e": {"Nb": 0.89, "N": -1.78}, "r²SCAN chemical potentials, in eV from the pure elements'": {"Nb-rich": {"Nb": 0.0, "N": -3.15}, "N-rich": {"Nb": -1.58, "N": 0.0}}}, "values": {"migration barrier, eV": {"r²SCAN": 2.8, "PBEsol": 2.9, "RPBE": 2.69, "optB86b-vdW": 2.75, "HSE06": 2.93}, "vacancy's formation energy, eV": {"against pure Nb": {"r²SCAN": 2.93, "PBEsol": 3.18, "RPBE": 2.66, "optB86b-vdW": 3.1}, "Nb-rich": {"r²SCAN": 2.93, "PBEsol": 3.18, "RPBE": 2.66, "optB86b-vdW": 3.1}, "N-rich": {"r²SCAN": 1.35, "PBEsol": 1.58, "RPBE": 1.44, "optB86b-vdW": 1.52}}, "activation energy with equilibrium vacancies, eV": {"Nb-rich": {"r²SCAN": 5.59, "PBEsol": 5.89, "RPBE": 5.2, "optB86b-vdW": 5.68}, "N-rich": {"r²SCAN": 4.01, "PBEsol": 4.28, "RPBE": 3.98, "optB86b-vdW": 4.1}}, "binding energy of the lowest pair, eV": {"r²SCAN": 0.15, "PBEsol": 0.19, "RPBE": 0.15, "optB86b-vdW": 0.17}, "activation energy at a fixed concentration of vacancies, eV": {"r²SCAN": 2.66, "PBEsol": 2.71, "RPBE": 2.54, "optB86b-vdW": 2.58}, "r²SCAN binding energy of a pair 4.98 Å apart, partly with the quicker settings, eV": 0.0, "the path's highest hop that moves the guest": {"in which": "an atom of Nb moves 2.86 Å and the guest moves 1.42 Å", "its top over the lowest pair, eV": {"r²SCAN": 2.8, "PBEsol": 2.9, "RPBE": 2.63, "optB86b-vdW": 2.75, "HSE06": 2.93}}, "directions": "That barrier is for travel within the (0 0 1) plane or any equivalent. A vacancy that goes further than 5.5 Å from the guest wasn't tried, and might open more directions at that barrier.", "migration barrier in all three dimensions (an upper bound), eV": {"r²SCAN": 3.15, "PBEsol": 3.09, "RPBE": 2.99, "optB86b-vdW": 3.0}, "agreement": "r²SCAN, PBEsol, RPBE and optB86b-vdW put the migration barrier from 2.69 to 2.90 eV, a spread of 7% of r²SCAN's value."}, "rates": {"about": "Each is log₁₀ of a rate in s⁻¹, as ν exp(−E/kT) with that functional's energy. ν is 3.7 THz, the frequency in a sine-shaped well of the limiting hop's r²SCAN height, length and mass. That leaves out the entropy and the number of equivalent hops, which can add two or more decades, and an error of 0.1 eV is 0.75 decades at 400 °C.", "one pair's passages over the highest saddle": {"100 °C": {"r²SCAN": -25.3, "PBEsol": -26.6, "RPBE": -23.8, "optB86b-vdW": -24.5}, "400 °C": {"r²SCAN": -8.4, "PBEsol": -9.2, "RPBE": -7.6, "optB86b-vdW": -8.0}, "800 °C": {"r²SCAN": -0.6, "PBEsol": -1.1, "RPBE": -0.1, "optB86b-vdW": -0.3}}}, "the lowest form, in r²SCAN": {"form": "The guest is on a site of Nb, 0.11 Å from its centre. Empty site: Nb (3.1 Å from the guest).", "guest's nearest atoms' distances, Å": {"N": [2.13, 2.23, 2.24]}, "guest's Bader charge, e": 0.13, "guest's Bader volume, Å³": 14.3, "guest's moment, μB": 0.0, "relaxation volume, Å³": -6.9, "atoms around the guest (x y z from it, Å)": "N -0.84 1.44 1.32; N 1.85 -0.10 -1.25; N -0.84 -1.65 -1.26; Nb 0.05 2.92 0.04; Nb -2.56 1.41 0.04; Nb 0.96 1.40 -2.48; Nb -1.69 -0.13 -2.48; Nb 0.96 1.39 2.49; Nb 2.67 1.39 0.03; Nb -1.69 -0.13 2.49; Nb -2.54 -1.62 0.03; Nb 0.93 -1.62 -2.45; Nb 2.66 -1.61 0.04; Nb 0.06 -3.11 0.04"}, "the highest saddle, in r²SCAN": {"on a hop in which": "an atom of Nb moves 2.86 Å and the guest moves 1.42 Å", "guest's nearest atoms' distances, Å": {"N": [2.23, 2.38, 2.43], "Nb": [2.74, 2.76, 2.87]}, "guest's Bader charge, e": -0.09, "guest's Bader volume, Å³": 14.5, "guest's moment, μB": 0.0, "relaxation volume, Å³": -3.8, "atoms around the guest (x y z from it, Å)": "N -0.97 1.76 0.96; N 1.72 0.13 -1.64; N -1.00 -1.48 -1.65; Nb 0.77 -1.47 2.19; Nb 0.77 1.62 2.10; Nb -2.66 0.61 0.89; Nb 2.53 -1.37 -0.36; Nb -0.08 -2.92 -0.37; Nb 2.52 1.62 -0.32; Nb -0.12 3.13 -0.35; Nb -2.73 -1.61 -0.44; Nb 0.79 -1.42 -2.80; Nb 0.80 1.59 -2.85; Nb -1.87 0.09 -2.80; N 1.67 -2.94 0.88"}, "path": {"about": "Energies here are r²SCAN's with the quicker settings, over form A, which is the lowest with the final ones. These hops can be repeated without end, and each round advances the guest by 2.65 Å along [1 1 0] on average.", "forms": {"A": {"energy, eV": 0.0, "form": "The guest is on a site of Nb, 0.11 Å from its centre. Empty site: Nb (3.1 Å from the guest)."}, "B": {"energy, eV": 0.16, "form": "The guest is on a site of Nb, 0.21 Å from its centre. Empty site: Nb (2.9 Å from the guest)."}, "C": {"energy, eV": 0.17, "form": "The guest is on a site of Nb, 0.43 Å from its centre. Empty site: Nb (2.7 Å from the guest)."}, "D": {"energy, eV": 0.28, "form": "The guest is on a site of Nb, 0.3 Å from its centre. Empty site: Nb (3.2 Å from the guest)."}, "E": {"energy, eV": 0.3, "form": "The guest lies off the sites, 1.56 Å from the nearest. Empty sites: Nb (1.6 Å from the guest), Nb (1.6 Å from the guest)."}}, "hops": [{"from": "A", "to": "B", "in which": "an atom of Nb moves 2.96 Å", "top, eV": 2.79}, {"from": "B", "to": "C", "in which": "the guest moves 2.55 Å", "top, eV": 0.47}, {"from": "C", "to": "D", "in which": "an atom of Nb moves 2.98 Å", "top, eV": 2.76}, {"from": "D", "to": "E", "in which": "an atom of Nb moves 2.86 Å and the guest moves 1.42 Å", "top, eV": 2.81}, {"from": "E", "to": "D", "in which": "an atom of Nb moves 2.86 Å and the guest moves 1.42 Å", "top, eV": 2.81}, {"from": "D", "to": "C", "in which": "an atom of Nb moves 2.98 Å", "top, eV": 2.76}, {"from": "C", "to": "B", "in which": "the guest moves 2.55 Å", "top, eV": 0.47}, {"from": "B", "to": "A", "in which": "an atom of Nb moves 2.96 Å", "top, eV": 2.79}, {"from": "A", "to": "A", "in which": "the guest moves 3.2 Å", "top, eV": 0.76}]}, "run_times": ["r²SCAN relaxation of the perfect supercell, in our DFT code (108 atoms): 61 s on 16 vCPUs (AMD EPYC).", "r²SCAN single points at the full cutoff, on the fine mesh with a search for lower electronic states, and on the coarse mesh, in our DFT code, 10 runs (107 to 108 atoms): 606 to 1,047 s each on 16 vCPUs (AMD EPYC).", "single points in PBEsol, RPBE, optB86b-vdW, in our DFT code, 4 runs (107 to 108 atoms): 134 to 944 s each on 8 vCPUs (AMD EPYC).", "relaxations of a reference crystal or molecule in each functional, in our DFT code, 8 runs (1 to 9 atoms): 6 to 87 s each on 8 vCPUs (AMD EPYC).", "a search for forms and paths with the learned potential PET-OMat-S 1.0, which only proposes structures (107 atoms): 870 s on 8 vCPUs (AMD EPYC).", "a stretch of the search for the lowest path, which is many r²SCAN relaxations and elastic bands, in our DFT code, 2 runs (107 atoms): 524 to 2,786 s each on 16 vCPUs (AMD EPYC).", "single points in HSE06, in our DFT code (107 atoms): 56 s on one H200.", "a search for single sites' forms with the learned potential PET-OMat-S 1.0, which only proposes structures, 2 runs (107 to 108 atoms): 54 to 229 s each on 4 vCPUs (Intel Xeon).", "r²SCAN relaxations of one site, in our DFT code, 2 runs (107 to 108 atoms): 76 to 442 s each on 8 vCPUs (AMD EPYC)."]}